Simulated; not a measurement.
{"formula": "Hf3Rh2CuAl3", "space_group": "P-62m", "property": "optical response and colour of a metal", "method": {"name": "r²SCAN", "program": "dft", "known_error": "In our tests on 21 metals, its reflectance near 633 nm missed the measured one by 4 percentage points in the median, but by 19 to 28 in copper, TiN and AuAl₂, and in an earlier test by 38 in VN."}, "notes": ["The spectrum is that of independent particles, without local fields or spin–orbit coupling. The free electrons' damping isn't calculated, but taken as 0.1 eV. The transitions between bands are smeared by 0.1 eV, and their lifetimes, which would smooth peaks and dips, are left out.", "A reflectance is a flat surface's at normal incidence, and the colour is that of its mirror reflection in daylight. They and ε are means over polarisations. The film is free-standing and has that mean ε, and the sunlight is AM1.5G. The sphere is far smaller than the wavelength, and a value for a range is a mean over photon energy.", "The lowest plasmon is taken as the first energy at which ε₁ rises through zero with an ε₂ under 2, or under 5 if that zero is sharp. The strongest peak of energy loss can lie far higher. Over 8 eV ε₁ often grazes zero, so the plasmon can be many eV wide, and another zero could have counted. Its energy hasn't been tested against measurement."], "structure": {"cell": {"a": 7.179, "c": 3.339}, "sites": [["Hf", "3f", 0.4009, 0, 0], ["Rh", "2d", "1/3", "2/3", 0.5], ["Cu", "1a", 0, 0, 0], ["Al", "3g", 0.7438, 0, 0.5]], "relaxed_in": "r²SCAN", "starting_structure": "a calculated one from the Open Quantum Materials Database"}, "values": {"unscreened_plasma_energy_of_free_electrons_eV": 3.46, "least_unscreened_plasma_energy_over_polarisations_eV": 1.71, "polarisation_of_plasmon_and_onset": "along c", "lowest_plasmon_eV": 16.99, "interband_onset_eV": null, "reflectance_percent": {"450 nm": 54, "550 nm": 55, "633 nm": 56, "650 nm": 58}, "permittivity_at_633_nm": {"ε1": 0.67, "ε2": 24}, "interband_ε2": {"0.5 eV": 9.1, "0.75 eV": 17, "1 eV": 43, "1.25 eV": 49, "1.5 eV": 33, "2 eV": 24, "3 eV": 16, "5 eV": 11}, "colour_CIELAB": {"L*": 79, "a*": 1, "b*": 1, "C*": 1}, "sunlight_absorbed_by_an_opaque_piece_percent": 41, "daylight_through_a_10_nm_film_percent": 19, "width_of_hyperbolic_range_eV": 0.39, "absorption_of_a_small_sphere_in_water_um2_per_um3": {"400 to 700 nm": 13, "700 to 1350 nm": 3.5}, "mean_interband_ε2_from_800_to_2500_nm": 32}, "ground_state": {"method": "r²SCAN", "program": "dft", "energy_above_hull_meV_per_atom": 4, "magnetic_order": "none"}, "notes_on_the_results": {"notes": ["The free electrons' plasma energy is 3.46 eV (1.7 across c and 5.5 along c). The plasmon is given for light polarised along c, where the crystal conducts best. That polarisation's ε₁ first rises through zero at 0.82 eV, but with an ε₂ of 18 that is too damped to count as a plasmon. The lowest zero that is sharp, or has little loss, is the plasmon at 16.99 eV.", "Up to 8 eV, the mean ε₂ of the transitions between bands has a local peak of 54 at 1.2 eV. For light polarised along c, the ε₂ of the transitions between bands is already over 1 at 0.3 eV, the lowest energy that is looked at, so no onset is given. A clear window, in which it stays under 1 just above the plasmon, is looked for only where the plasmon lies under 5 eV.", "At 633 nm, by axis, ε is 1.2 + 25i across c and −0.48 + 22i along c.", "The absorption of a small sphere of it in water has no strong, clear peak between 0.5 and 5 eV, but rises to 49 μm² per μm³ by 5 eV. The sphere's plasmon needs ε₁ near −3.5 and a small ε₂.", "From 0.34 eV to 0.73 eV the crystal is hyperbolic: ε₁ is negative for one polarisation and positive for another, and in both larger in size than ε₂. The loss matters least at 0.45 eV, where ε is 32 + 12i across c and −109 + 41i along c. Its lower end is set by the positive ε₁, and just beyond it ε is 17 + 18i across c. Its upper end is set by the negative ε₁, and just beyond it ε is −15 + 16i along c."]}, "run_times": {"this_property": ["r²SCAN single point with independent-particle optics (9 atoms, 468 k-points, 142 bands, k·p interpolation between the k-points): 2.0 min on 4 vCPUs (AMD EPYC)."]}}